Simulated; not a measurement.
{"formula": "MgCu4Sb", "space_group": "F-43m", "property": "relaxed structure and formation energy", "method": {"name": "r²SCAN", "program": "dft", "known_error": "On alloys and other crystals with few anions or none in our tests, it missed measured formation enthalpies by 0.05 eV per atom and volumes by 1.5% on average. Its competing phases and elements may have used any of our builds. Put on one zero, their energies agreed within 0.13 meV per atom in nine of ten, but about one magnetic run in fifty ended in another state."}, "notes": ["A learned potential took the relaxation's first steps, and DFT finished it. No distortion of lower symmetry was looked for, except any that an order of spins or orbitals brings, so the crystal may be unstable against one.", "The values with spin–orbit coupling rest on a further run, with no atom moved. All the others leave it out.", "The hull is built from a list of measured and predicted phases of these elements, in the same method. Most of those were relaxed by a learned potential and then loosely by DFT, which in a few left the potential's cell as it was.", "In our tests the cohesive energies of 22 transition metals missed by 0.4 eV per atom on average, and a compound carries its elements' errors in proportion.", "The states at the Fermi level are averaged over about 0.1 eV.", "The formation energy is relative to hcp Mg, fcc Cu and rhombohedral Sb.", "Our list of phases has no other structure of this formula, so none was compared."], "structure": {"cell": {"a": 7.053}, "sites": [["Mg", "4a", 0, 0, 0], ["Cu", "16e", 0.6257, 0.6257, 0.6257], ["Sb", "4c", 0.25, 0.25, 0.25]], "relaxed_in": "r²SCAN", "before_relaxation": {"source": "a calculated one from the Alexandria database", "space_group": "F-43m", "cell": {"a": 7.135}, "sites": [["Mg", "4a", 0, 0, 0], ["Cu", "16e", 0.6257, 0.6257, 0.6257], ["Sb", "4c", 0.25, 0.25, 0.25]]}}, "values": {"formation_energy_eV_per_atom": -0.047, "energy_above_hull_meV_per_atom": 122, "cohesive_energy_eV_per_atom": 3.35, "band_gap_eV": 0.0, "states_at_fermi_level_per_eV_per_atom": 0.33, "unenhanced_sommerfeld_coefficient_mJ_per_K2_per_mol_of_atoms": 0.77, "density_g_per_cm3": 7.58, "volume_Å3_per_atom": 14.62, "magnetic_order": "none", "formation_energy_with_spin_orbit_eV_per_atom": -0.044, "band_gap_with_spin_orbit_eV": 0.0, "states_at_fermi_level_with_spin_orbit_per_eV_per_atom": 0.33, "dimensions_of_bonding": 3, "is_polar": false, "nearest_neighbours_Å": {"Cu–Cu": 2.48, "Mg–Cu": 2.92, "Cu–Sb": 2.93}, "neighbours": {"Mg": "12 Cu at 2.92 Å and 4 Sb at 3.05 Å", "Cu": "6 Cu (3 at 2.48 and 3 at 2.51 Å), 3 Mg at 2.92 Å and 3 Sb at 2.93 Å [icosahedron]", "Sb": "12 Cu at 2.93 Å and 4 Mg at 3.05 Å"}, "lowest_mixture_of_other_formulas": [{"formula": "MgCuSb", "space_group": "F-43m", "share_of_atoms": 0.5, "formation_energy_eV_per_atom": -0.337, "structure_is_from": "the Materials Project"}, {"formula": "Cu", "share_of_atoms": 0.5}], "energy_above_that_mixture_meV_per_atom": 122}, "notes_on_the_results": {"notes": ["No lower state came from starting with parallel spins."]}, "run_times": {"relaxation_and_ground_state": ["The learned potential PET-MAD, first guess at the structure, which DFT may not use (6 atoms): 12 s on 4 vCPUs (AMD EPYC).", "r²SCAN single point, 5 runs (6 atoms): from 6 s (7×7×7 k-mesh, light settings) to 12 s (5×5×5 k-mesh, spin-polarised) on 4 vCPUs (Intel Xeon), summing to 43 s.", "r²SCAN relaxation (6 atoms, 432 k-points, 4 steps): 14 s on 4 vCPUs (Intel Xeon).", "r²SCAN single point with band energies (6 atoms, 8×8×8 k-mesh, bands at 96 k-points): 14 s on 4 vCPUs (Intel Xeon).", "r²SCAN single point with density of states (6 atoms, 6×6×6 k-mesh, 12×12×12 k-mesh for the density of states): 18 s on 4 vCPUs (Intel Xeon).", "r²SCAN+SOC single point with density of states (6 atoms, 6×6×6 k-mesh, 12×12×12 k-mesh for the density of states): 14 s on 16 vCPUs (Intel Xeon).", "Together these used 10 vCPU-minutes."]}}